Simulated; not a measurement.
{"property": "XPS core-level shifts at a defect", "host": "In₀.₅Ga₀.₅As, with In and Ga in alternate (001) planes (the real alloy is mostly random)", "formula": "InGaAs2", "space_group": "P-4m2", "defect": "Be on a site of Ga next to a vacancy of As", "symbol": "Be_Ga–v_As(+2)", "charge": 2, "series": ["Core-level shifts of Be in In₀.₅Ga₀.₅As, with In and Ga in alternate (001) planes (the real alloy is mostly random)", "Core-level shifts of the host's atoms around a guest on a site of Ga next to a vacancy of As in In₀.₅Ga₀.₅As, with In and Ga in alternate (001) planes (the real alloy is mostly random)"], "method": "Every value is calculated by DFT, and not measured, in the plane-wave PAW program VASP 6.6.1. The cell has 216 sites, on a lattice from r²SCAN in our DFT code, with one mean-value k-point, a cutoff of 410 eV, a finer grid for the density than usual and the PAW files As_GW, Be_GW, Ga_GW and In. The In that gets a hole has In_d instead, whose d shell is in the valence, both with the hole and without, but not in the relaxation or the table of atoms. The start is the lowest state of this charge in an earlier search of many sites, shapes and spins, in r²SCAN and HSE06. Its relaxation is in the meta-GGA r²SCAN, as a closed shell. That state's bonds, charges and core levels are used to choose at most three atoms, within 5.5 Å of the defect. On that structure, r²SCAN, the screened hybrid HSE06 and the GGA PBEsol give each one's binding energy as the difference of two total energies (ΔSCF), without and with a whole core hole. Its electron leaves the cell, the valence electrons relax, and the atoms and the other core electrons are held. The hole has no spin, and there is no spin–orbit coupling. Such an energy holds a constant of the PAW file, so only its shift is given, from a reference in the same supercell. Our own code aligns each cell with the perfect one by its far atoms' core levels, and takes out the potential of a charged defect's images, as Kumagai and Oba's point charges (Phys. Rev. B 89, 195205) in the crystal's calculated static permittivity. Bader charges are from critic2, with the smooth valence density summed in the whole density's basins, so they can differ from all-electron ones. The warm-ups start from neutral atoms' density, which in a charged cell draws a harmless warning from VASP's mixer (BRMIX).", "definitions": "A positive shift is to a higher binding energy. It's that between two peaks of one sample, with one Fermi level, in the limit of few defects. A defect that moves the Fermi level also moves all the peaks together, which isn't counted. A charged defect's own potential is counted, with no screening by free carriers or by a nearby defect of the other sign. The initial-state part is from the Kohn–Sham core level in the ground state, and the screening part is the rest, which is negative where the electrons screen the hole better than at the reference. The final state is the one that an SCF with a closed shell reached, and there are no satellites, widths or intensities. Few atoms lie beside a dilute defect, so a shift doesn't show that its peak could be seen. A small v is a vacancy.", "lab_check": "This method missed its lab check, whose mark was a mean miss of 25%. On 36 shifts of a host's atom with one or two known bonds changed, r²SCAN's mean miss was 0.63 eV, or 56% of the measured shifts' mean size (59% in HSE06 and 52% in PBEsol). Of the 34 that were measured at 0.3 eV or more, it gave 33 the right sign and 1 almost no shift, but it gave the smaller shift of Si–H in silicon the wrong sign. All are lines of O, C, Si, Ge or As, so no metal's line was checked, and none was measured at a lone defect in a bulk crystal. They are of the same bond at a surface, at an interface or in a film, where its strain, screening and charge differ. Our shift was too large in 13 of the 14 where our defect was charged (mostly O–H), and too small in 15 of the 22 where it was neutral. On 6 shifts between two forms of a guest, mostly in heavily doped or implanted samples, r²SCAN's mean miss was 2.55 eV (89%), with every sign right. Most of that miss is from two shifts in SiO₂ between forms of opposite charge, which it made about 2.5 times too large.", "known_error": "In our tests in r²SCAN, a cell about twice as large moved 35 shifts at 16 charged defects by a mean 0.02 eV (1.5% of their mean size) and at most 0.08, and 12 shifts at 6 neutral ones by a mean 0.04 eV (6%) and at most 0.15, at a deep defect in silicon. A cutoff of 600 eV with harder PAW files for the light elements moved 20 shifts by a mean 0.01 eV (0.7%). Like atoms' core levels in the perfect cells differ by up to 0.04 eV, and mostly by under 0.01, so a shift of under 0.1 eV means little. Searching 61 defects again, with three times the random moves, found a lower state at 7 of their 183 stable charges (4%).", "notes": ["With one k-point, atoms that should be alike beside a deep defect in silicon can differ in their places and shifts, and the most shifted of them is the one given. This host's narrow gap probably gives it the same error.", "For Be 1s, r²SCAN's initial-state shifts are rough, and so are its screening parts. The whole shifts aren't affected.", "This PAW file for As freezes the shallow 3d shell that holds the hole, which can put its shifts off, above all beside O or F. "], "lines": [{"line": "Be 1s", "atom": "Be1", "which": "the defect's own Be", "neighbours_in_r²SCAN": "3 As at 2.21 to 2.23 Å", "Bader_charge_in_r²SCAN_e": 1.54, "against": "the line of Be_Ga(-1) in the same crystal", "shift_eV": {"r²SCAN": 0.87, "HSE06": 0.93, "PBEsol": 0.8}, "agreement_between_methods": "The three methods agree on the sign. They span 0.13 eV, or 15% of their mean size.", "alignment_and_images_included_in_r²SCAN_eV": 0.43, "reference_sites_in_r²SCAN": [{"neighbours": "4 As at 2.32 Å", "Bader_charge_e": 1.54}]}, {"line": "As 3d", "atom": "As2", "which": "the As whose bonds the defect changes most, or one of several such, which is on or near a site of its own, 2.2 Å from the nearest part of the defect", "neighbours_in_r²SCAN": "1 Be at 2.21 Å, 1 Ga at 2.48 Å and 2 In at 2.62 Å", "Bader_charge_in_r²SCAN_e": -1.05, "against": "the line of As in the perfect crystal", "shift_eV": {"r²SCAN": 0.2, "HSE06": 0.2, "PBEsol": 0.19}, "agreement_between_methods": "The three methods agree on the sign. They span 0.01 eV, or 5% of their mean size.", "parts_in_r²SCAN_eV": {"initial_state": 0.11, "screening": 0.09}, "alignment_and_images_included_in_r²SCAN_eV": 0.24, "reference_sites_in_r²SCAN": [{"neighbours": "2 Ga at 2.48 Å and 2 In at 2.63 Å", "Bader_charge_e": -0.69}]}, {"line": "In 3d", "atom": "In7", "which": "the In whose bonds the defect changes most, or one of several such, which is on or near a site of its own, 3.1 Å from the nearest part of the defect", "neighbours_in_r²SCAN": "3 As at 2.57 to 2.58 Å", "Bader_charge_in_r²SCAN_e": 0.66, "against": "the line of In in the perfect crystal", "note": "With the hole the lowest empty level lies only 0.19 eV in r²SCAN and 0.10 eV in PBEsol above the highest filled one, at this k-point. So some charge may have fallen towards that hole, or another final state may lie close by, and this shift is less sure.", "shift_eV": {"r²SCAN": 0.97, "HSE06": 1.05, "PBEsol": 0.89}, "agreement_between_methods": "The three methods agree on the sign. They span 0.16 eV, or 16% of their mean size.", "parts_in_r²SCAN_eV": {"initial_state": 0.99, "screening": -0.02}, "alignment_and_images_included_in_r²SCAN_eV": 0.24, "reference_sites_in_r²SCAN": [{"neighbours": "4 As at 2.63 Å", "Bader_charge_e": 0.71}]}], "structure_in_r²SCAN": {"shape": "One Be lies 0.63 Å from a 4-fold site of Ga, with 3 As at 2.21 to 2.23 Å. A 4-fold site of As is empty, 3.11 Å from the Be.", "largest_force_eV_per_Å": 0.02, "triplet_above_the_closed_shell_at_this_structure_and_k_point_eV": 0.96, "nearest_and_most_shifted_atoms": {"columns": "atom, x, y and z (Å from the defect's middle), Bader charge (e), and initial-state shift (eV; As 3d, Be 1s, Ga 2p and In 3d) from its own site in the perfect crystal, or for one of the defect's own atoms from its reference. The initial-state shifts of Ga and In are rough here, with the d shell frozen, which has moved them by up to 0.6 eV, or more than their size", "rows": ["Be1 1.306 -0.002 0.846 +1.54 +0.74", "As2 2.830 0.007 -0.750 -1.05 +0.11", "As3 0.776 -1.946 1.792 -1.05 +0.19", "As4 0.780 1.946 1.791 -1.05 +0.18", "Ga5 -3.898 0.001 0.847 +0.62 +0.88", "In6 -1.296 2.463 -2.747 +0.66 +1.06", "In7 -1.294 -2.456 -2.751 +0.66 +1.07", "In8 2.829 -2.065 3.459 +0.70 +0.26", "Ga9 4.957 -0.001 0.516 +0.68 +0.18", "In10 2.831 2.076 3.459 +0.71 +0.26", "As11 -3.364 -2.095 1.900 -0.68 +0.55", "As12 -3.364 2.098 1.902 -0.69 +0.54", "As13 -1.294 -4.110 -0.771 -0.67 +0.61", "As14 -1.295 4.120 -0.769 -0.67 +0.60", "Ga15 0.845 -4.088 0.554 +0.69 +0.39", "Ga16 0.845 4.088 0.554 +0.69 +0.39", "As17 -3.458 2.064 -4.090 -0.68 +0.55", "As18 -3.458 -2.066 -4.093 -0.68 +0.55"]}, "references": {"Be_Ga(-1)": "One Be lies on a 4-fold site of Ga, with 4 As at 2.32 Å."}, "primitive_cell_Å": ["4.1530 0.0000 0.0000", "0.0000 4.1530 0.0000", "0.0000 0.0000 5.9224"], "supercell_matrix": [[3, -3, 0], [3, 3, 0], [0, 0, 3]], "nearest_image_Å": 17.6}, "run_times": ["r²SCAN relaxation in VASP, with core levels and a triplet's single point, 2 runs (215 to 216 atoms): 878 to 2,942 s each on 16 vCPUs (AMD EPYC, Intel Xeon).", "r²SCAN relaxation of the perfect cell in VASP, with core levels (216 atoms): 1,506 s on 16 vCPUs (AMD EPYC).", "r²SCAN single point in VASP, and its Bader charges in critic2, 3 runs (215 to 216 atoms): 863 to 1,068 s each on 16 vCPUs (AMD EPYC, Intel Xeon).", "r²SCAN single points without a core hole and with each, in VASP, from a semilocal warm-up, 5 runs (215 to 216 atoms): 1,099 to 2,911 s each on 16 vCPUs (AMD EPYC).", "HSE06 single point without a core hole, in VASP, from a semilocal warm-up, 5 runs (215 to 216 atoms): 2,045 to 3,449 s each on 16 vCPUs (AMD EPYC).", "HSE06 single point with a core hole, in VASP, from a semilocal warm-up, 6 runs (215 to 216 atoms): 1,813 to 3,336 s each on 16 vCPUs (AMD EPYC).", "PBEsol single points without a core hole and with each, in VASP, from a semilocal warm-up, 5 runs (215 to 216 atoms): 636 to 1,661 s each on 16 vCPUs (AMD EPYC).", "PBEsol single point without a core hole, in VASP, from a semilocal warm-up (216 atoms): 262 s on 16 vCPUs (AMD EPYC)."]}